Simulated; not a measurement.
{"formula": "CaPt2Au4", "space_group": "I4/mmm", "property": "plasma frequency and Fermi velocity", "method": {"name": "r²SCAN", "program": "The DFT code and BoltzTraP2 26.3.1", "known_error": "In our tests on 28 metals, its plasma frequencies missed the measured ones by 13% in the median and were mostly too high, most of all in the magnets Fe and FeSn, at 1.7 and 2.6 times the measured."}, "notes": ["BoltzTraP2 interpolated the bands from 405 irreducible k-points. The sums over the Fermi surface are at 300 K, without spin–orbit coupling. The plasma frequency is Drude's, unscreened. All electrons are taken to have one mean free path λ, which isn't calculated. Correlations that make electrons heavier are left out."], "values": {"plasma_frequency_eV": 4.59, "rms_fermi_velocity_1e5_m_per_s": 6.12, "resistivity_times_mean_free_path_1e-16_ohm_m2": 15.4, "lowest_plasma_frequency_eV": 3.51, "highest_plasma_frequency_eV": 5.04, "resistivity_times_mean_free_path_along_best_axis_1e-16_ohm_m2": 13.1, "resistivity_times_mean_free_path_along_worst_axis_1e-16_ohm_m2": 23.7}, "structure": {"cell": {"a": 6.896, "c": 5.461}, "sites": [["Ca", "2a", 0, 0, 0], ["Pt", "4d", 0, 0.5, 0.25], ["Au", "8h", 0.2978, 0.2978, 0]], "relaxed_in": "r²SCAN", "starting_structure": "a calculated one from the Alexandria database"}, "ground_state": {"method": "r²SCAN", "program": "dft", "energy_above_hull_meV_per_atom": 39, "magnetic_order": "none"}, "notes_on_the_results": {"notes": ["The plasma frequency is 5.04 eV in the ab plane and 3.51 along c, with a root mean square of 4.59. On their own k-mesh, these sums have 0.40 states per eV and atom at the Fermi level.", "The resistivity times λ is 13.1 × 10⁻¹⁶ Ω m² in the ab plane and 23.7 along c, with a harmonic mean of 15.4."]}, "run_times": {"this_property": ["r²SCAN single point with band energies, 2 runs (7 atoms, 7×7×7 k-mesh): 15 s (bands at 75 k-points) and 20 s (bands at 150 k-points) on 4 vCPUs (AMD EPYC).", "r²SCAN single point with band energies, 3 runs (7 atoms, 7×7×7 k-mesh): from 10 s (bands at 405 k-points) to 14 s (bands at 320 k-points) on 16 vCPUs (AMD EPYC), summing to 35 s.", "BoltzTraP2, band interpolation and Boltzmann transport, 3 runs (7 atoms, 5 bands): from 13 s (150 irreducible k-points) to 14 s (75 irreducible k-points) on 4 vCPUs (AMD EPYC), summing to 40 s.", "Together these used 14 vCPU-minutes."]}}